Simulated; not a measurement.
{"formula": "AcZnAsO", "space_group": "P4/nmm", "property": "Bader charges", "method": {"name": "r²SCAN, with Bader's analysis of the density", "program": "our DFT code", "known_error": "In our tests on over 100 crystals, our DFT code's and VASP's mean charges of an element differed by 0.01 e in the median, and by about 0.3 e at most, in perchlorates, where our DFT code's match a calculation with all the electrons."}, "notes": ["A Bader charge is not an oxidation state: in a salt it's usually smaller, and in an alloy it also counts how the atoms share the space.", "Our own script averages the atoms' charges, and gives any maximum of the density on a bond between two like atoms of a non-metal or metalloid to those atoms.", "The values leave out spin–orbit coupling.", "The remaining notes are on the crystal's structure and ground state.", "With spin–orbit coupling a gap in r²SCAN is usually too narrow, so it needn't be nearer the real one than the gap without."], "values": {"mean_charges_e": {"Ac": 2.15, "Zn": 0.53, "As": -1.24, "O": -1.44}, "mean_basin_volumes_Å3": {"Ac": 23.1, "Zn": 14.7, "As": 29.6, "O": 14.2}}, "structure": {"origin_choice": 2, "cell": {"a": 4.181, "c": 9.337}, "sites": [["Ac", "2c", 0.25, 0.25, 0.3608], ["Zn", "2a", 0.75, 0.25, 0], ["As", "2c", 0.25, 0.25, 0.8393], ["O", "2b", 0.75, 0.25, 0.5]], "relaxed_in": "r²SCAN", "starting_structure": "a calculated one from the Open Quantum Materials Database"}, "ground_state": {"method": "r²SCAN", "program": "our DFT code", "energy_above_hull_meV_per_atom": 0, "magnetic_order": "none"}, "notes_on_the_results": {"notes": ["The remaining notes are on the crystal's structure and ground state.", "At its size, the gap in r²SCAN is typically 20 to 40% too narrow, by our tests, and can be under half the real one."]}, "run_times": {"this_property": ["Our DFT code, r²SCAN single point with Bader charges (8 atoms, 256 k-points): 36 s on 4 vCPUs (Intel Xeon)."]}}